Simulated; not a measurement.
{"formula": "Sr2Au3Al4Sn", "space_group": "P-4m2", "property": "Mössbauer parameters", "of": {"nucleus": "197Au"}, "method": {"name": "r²SCAN", "program": "dft", "known_error": "Those of linear gold(I) were 11 to 38% too small, and those of square-planar gold(III) up to 1.9 mm/s off, most of all where the measured one is near zero."}, "notes": ["Spin–orbit coupling is left out, which can move the gradients at and beside Au and Sn. In our tests it moved some heavy elements' by next to nothing, and Bi's in Bi₂Se₃ by over half.", "The line was fitted to shifts from −1.47 to +2.45 mm/s, so one outside that range may be further off."], "caution": "Some of these results are doubtful; see the notes after them.", "structure": {"cell": {"a": 4.478, "c": 10.937}, "sites": [["Sr", "2g", 0, 0.5, 0.2563], ["Au", "1a", 0, 0, 0], ["Au", "2g", 0, 0.5, 0.6229], ["Al", "1c", 0.5, 0.5, 0.5], ["Al", "1d", 0, 0, 0.5], ["Al", "2g", 0, 0.5, 0.8537], ["Sn", "1b", 0.5, 0.5, 0]], "relaxed_in": "r²SCAN", "starting_structure": "a calculated one from the Alexandria database"}, "values": {"sites": {"Au1": {"isomer_shift_mm_per_s": null, "quadrupole_splitting_mm_per_s": -1.56, "Vzz_1e21_V_per_m2": -14.7, "asymmetry": 0, "Vzz_axis": "along c"}, "Au2": {"isomer_shift_mm_per_s": null, "quadrupole_splitting_mm_per_s": 0.17, "Vzz_1e21_V_per_m2": 1.53, "asymmetry": 0.33, "Vzz_axis": "at right angles to c"}}}, "ground_state": {"method": "r²SCAN", "program": "dft", "energy_above_hull_meV_per_atom": 42, "magnetic_order": "none"}, "notes_on_the_results": {"notes": ["The parameters are for atoms at rest. Velocities are for the γ ray of 77.3 keV. The splitting has the sign of eQVzz, for the ground level's tabulated quadrupole moment Q of +547 mb (Stone, IAEA, INDC(NDS)-0833, 2021). A site's number counts its element's sites in the structure's order.", "At Au1 the isomer shift comes out as +3.68 mm/s.", "At Au2 the isomer shift comes out as +5.39 mm/s.", "At Au2, a coarser mesh of k-points changes the quadrupole splitting by 0.01 mm/s.", "By Löwdin's projections in the DFT code, Au1's d orbitals hold 9.62 electrons, and dxy + dx²−y² − (dxz + dyz)/2 − dz² is +0.02, with z along the axis of Vzz; Au2's d orbitals hold 9.55 electrons, and dxy + dx²−y² − (dxz + dyz)/2 − dz² is 0.00, with z along the axis of Vzz. These counts move charge from anions to cations, so they compare only between sites with like neighbours, and to about 0.03 electron. A positive imbalance makes Vzz more positive, but uneven p orbitals, which aren't counted, often outweigh it.", "The isomer shift is against a source in Pt, from the density at the nucleus by a straight line that is fitted to the measured shifts of 12 sites. It misses those by nearly a fifth of their range, so the shift isn't given as a value."]}, "run_times": {"this_property": ["r²SCAN single point with electric field gradients (10 atoms, 1,800 k-points): 2.8 min on 4 vCPUs (Intel Xeon).", "r²SCAN single point with electric field gradients on a coarser k-mesh as a check (10 atoms, 784 k-points): 38 s on 4 vCPUs (Intel Xeon).", "r²SCAN single point (10 atoms, 384 k-points): 28 s on 4 vCPUs (AMD EPYC).", "Together these used 15 vCPU-minutes."]}}